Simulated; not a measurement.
{"formula": "Tl2HgF8", "space_group": "C2/m", "property": "relaxed structure and formation energy", "method": {"name": "r²SCAN", "program": "our DFT code", "known_error": "On oxides and halides in our tests, it missed measured formation enthalpies by 0.07 eV per atom and volumes by 1% on average. Its competing phases and elements may have used any of our builds. Put on one zero, their energies agreed within 0.13 meV per atom in nine of ten, but about one magnetic run in fifty ended in another state."}, "notes": ["A learned potential took the relaxation's first steps, and DFT finished it. No distortion of lower symmetry was looked for, except any that an order of spins or orbitals brings, so the crystal may be unstable against one.", "The values with spin–orbit coupling rest on a further run, with no atom moved. All the others leave it out. In our tests on six compounds, our DFT code and VASP differed by 0.01 eV per atom on average in the coupling's effect on the formation energy.", "The hull is built from a list of measured and predicted phases of these elements, in the same method. Most of those were relaxed by a learned potential and then loosely by DFT, which in a few left the potential's cell as it was.", "Without spin–orbit coupling, which lowers free atoms of Tl, Pb, Bi and Po, the cohesive energy is too high.", "A label such as F1 counts that element's sites, in the structure's order.", "The formation energy is relative to hcp Tl, solid Hg and F₂ molecules.", "Our list of phases has no other structure of this formula, so none was compared.", "The gap of a halide in r²SCAN is typically 25 to 35% too narrow, by our tests.", "With spin–orbit coupling a gap in r²SCAN is usually too narrow, so it needn't be nearer the real one than the gap without."], "structure": {"cell": {"a": 9.337, "b": 6.928, "c": 5.386, "beta": 100.32}, "sites": [["Tl", "4i", 0.3197, 0, 0.5537], ["Hg", "2a", 0, 0, 0], ["F", "4i", 0.1951, 0, 0.8506], ["F", "4i", 0.4453, 0, 0.2538], ["F", "8j", 0.1417, 0.1907, 0.3325]], "relaxed_in": "r²SCAN", "before_relaxation": {"source": "a calculated one from the Alexandria database", "space_group": "C2/m", "cell": {"a": 9.553, "b": 7.062, "c": 5.348, "beta": 100}, "sites": [["Tl", "4i", 0.3199, 0, 0.5522], ["Hg", "2a", 0, 0, 0], ["F", "4i", 0.1994, 0, 0.8592], ["F", "4i", 0.4468, 0, 0.2501], ["F", "8j", 0.141, 0.1903, 0.3337]]}}, "values": {"formation_energy_eV_per_atom": -1.863, "energy_above_hull_meV_per_atom": 35, "cohesive_energy_eV_per_atom": 2.92, "band_gap_eV": 1.49, "gap_is_direct": false, "least_direct_gap_eV": 1.54, "density_g_per_cm3": 7.38, "volume_Å3_per_atom": 15.58, "magnetic_order": "none", "formation_energy_with_spin_orbit_eV_per_atom": -1.833, "band_gap_with_spin_orbit_eV": 1.38, "least_direct_gap_with_spin_orbit_eV": 1.43, "dimensions_of_bonding": 3, "is_polar": false, "nearest_neighbours_Å": {"Hg–F": 2.12, "Tl–F": 2.14}, "neighbours": {"Tl": "7 F at 2.14 to 2.28 Å [distorted TlF₇ pentagonal bipyramid]", "Hg": "6 F (2 at 2.12 and 4 at 2.42 Å, the nearest two 180° apart)", "F1": "1 Hg at 2.12 Å and 1 Tl at 2.14 Å (Hg–F–Tl 155°)", "F2": "2 Tl at 2.16 and 2.25 Å (106° apart)", "F3": "2 Tl at 2.24 and 2.28 Å and 1 Hg at 2.42 Å"}, "shortest_distances_of_other_pairs_Å": {"Tl–Tl": 3.52, "Tl–Hg": 3.82}, "lowest_mixture_of_other_formulas": [{"formula": "TlF3", "space_group": "Pnma", "share_of_atoms": 0.727, "formation_energy_eV_per_atom": -2.006, "structure_is_from": "the Materials Project"}, {"formula": "HgF2", "space_group": "Fm-3m", "share_of_atoms": 0.273, "formation_energy_eV_per_atom": -1.614, "structure_is_from": "the Materials Project"}], "energy_above_that_mixture_meV_per_atom": 35}, "notes_on_the_results": {"notes": ["Through its 7 F, Tl shares edges with 3 Tl and 1 Hg, and corners with 3 Hg. Through its 6 F, Hg shares edges with 2 Tl, and corners with 6 Tl.", "The relaxed crystal is itself among the listed phases, one from Alexandria.", "No moments survive from a start with parallel spins.", "The band gap is indirect, from a point near k = (0.13, 0, 0.24) to Γ. The least direct gap lies at Γ. Here k is in the reciprocal axes of the conventional cell."]}, "run_times": {"relaxation_and_ground_state": ["The learned potential PET-MAD, first guess at the structure, which DFT may not use (11 atoms): 9 s on 4 vCPUs (Intel Xeon).", "Our DFT code, r²SCAN single point (11 atoms, 60 k-points, spin-polarised): 12 s on 16 vCPUs (Intel Xeon).", "Our DFT code, r²SCAN single point, 2 runs (11 atoms): 4 s (36 k-points) and 14 s (240 k-points) on 4 vCPUs (Intel Xeon 6975P-C).", "Our DFT code, r²SCAN relaxation (11 atoms, 60 k-points, 7 steps): 5 s on 16 vCPUs (AMD EPYC).", "Our DFT code, r²SCAN single point with band energies, 2 runs (11 atoms, 60 k-points): 8 s (bands at 118 k-points) and 11 s (bands at 22 k-points) on 4 vCPUs.", "Our DFT code, r²SCAN+SOC single point with band energies (11 atoms, 36 k-points, bands at 12 k-points): 9 s on 4 vCPUs (AMD EPYC 9R45).", "Our DFT code, r²SCAN+SOC single point with band energies (11 atoms, 36 k-points, with a search for the band edges over many further k-points): 14 s on 16 vCPUs (Intel Xeon).", "Together these used 12 vCPU-minutes."]}}